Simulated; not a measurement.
{"material": "Pm-3m LaAlO₃(110), distorted by relaxation, on P4₂/mnm IrO₂(100)", "what": "A dielectric film's permittivity, and the inverse capacitance of its ideal interface, calculated in r²SCAN+rVV10", "check_against_measurements": "The interface capacitance from this method failed its check against measurements, so it is only an ideal, abrupt interface's and shouldn't be taken for a real device's. On six measured capacitors it did worse than guessing, being about 60 m²/F too low for two of amorphous Al₂O₃, for which sapphire stood in, and from 7 too low to 9 too high for the others. The permittivities were far better than guessing, but also missed the bars that were set beforehand: the static one through a few crystals with soft modes, and the electronic one narrowly.", "cell": {"method": "Both lattices are from r²SCAN+rVV10 in VASP, and the electrode is strained to fit the film. This is the pair's smallest fit, whose faces needn't be those that would grow. The learned potential PET-MAD, with D3's dispersion, relaxed 32 placings and chose the endings and how the two lie. r²SCAN+rVV10 in our DFT code then relaxed the stack to 0.01 eV/Å, within any symmetry that it nearly had, and with the electrode's last 3 Å held where that potential left it. The DFT runs have no spin. It wasn't searched for unstable modes, and nothing tests whether the two would react.", "film": {"bulk_lattice_lengths_A": [3.775, 3.775, 3.775], "atoms": 80, "thickness_between_outer_atoms_A": 20.9, "plane_at_the_interface_before_relaxing": "2 O"}, "electrode": {"bulk_lattice_lengths_A": [4.47, 4.47, 3.159], "atoms": 54, "thickness_between_outer_atoms_A": 13.6, "plane_at_the_interface_before_relaxing": "3 O", "strain_in_the_plane": "−2.4% and −2.5%"}, "shortest_distance_across": "1.91 Å, from the electrode's O to the film's Al"}, "warnings": ["Some of these results are doubtful; see the notes after them."], "definitions": "The permittivity is along the film's normal. For a film of thickness t, 1/C per area is t/(ε ε₀) plus this one interface's inverse capacitance, and a capacitor's other interface adds its own. t counts from where the film would begin if all its atoms had the density of its middle, and each Å by which that plane is moved into the film adds 11.29/ε m²/F. A negative value only means that the film acts thinner than t. The added oxide thickness is the same quantity in Å of SiO₂. The electrode's imperfect screening is included. A small part of that, the Fermi level's rise within its bands, was worked out from its levels outside the program. Here t counts from 0.34 Å above the electrode's highest atom. Our DFT code's own output counts t from the input's dielectric_boundary, midway between the two sides, and lacks that small part, so it prints another value.", "with_relaxed_ions": {"method": "r²SCAN+rVV10, on 5×4 k-points with 0.15 eV of Gaussian smearing. A charged sheet over the film draws in 3×10¹² electrons per cm², and the values come from a straight line through the potential's change in the film. The ions relax in its field, at 0 K, with the film free along its normal and in shear but clamped in its plane. Constant forces cancel those that the first relaxation left.", "program": "Our DFT code (PAW, 500 eV)", "known_error": "The permittivity was a median of 4% from measurements at room temperature, on 39 crystals, but four of the five measured above 30 came out 18 to 110% too high. The inverse capacitance failed its check, and in trials on about 40 stacks a thicker film, a tighter relaxation or an electrode's finer k-mesh moved it by up to 0.8 m²/F, but for one that then fell into another structure.", "warnings": ["Some of these results are doubtful; see the notes after them."], "why_null": "The film is too thin or uneven for one permittivity, which varies by 3% in its middle.", "errors_from_the_lines_bend_and_any_leak_alone": {"permittivity": 0.8, "inverse_capacitance_m2_per_F": 0.2}, "static_permittivity": null, "inverse_interface_capacitance_m2_per_F": 1.7, "added_oxide_thickness_A": 0.6, "notes_on_the_results": {"warnings": ["The gate stack's results may be inaccurate because the permittivity varies by 3.3% near the middle of the film. Use a thicker film of one material."]}}, "with_frozen_ions": {"method": "r²SCAN+rVV10, on 5×4 k-points with 0.15 eV of Gaussian smearing. A charged sheet over the film draws in 3×10¹² electrons per cm², and the values come from a straight line through the potential's change in the film. The ions are frozen.", "program": "Our DFT code (PAW, 500 eV)", "known_error": "The permittivity was 5% too high on average, against 36 measured crystals. This inverse capacitance wasn't compared with measurements. A k-mesh twice as fine moved it by up to 0.3 m²/F on ten electrodes. VASP repeated it within 0.5 on five of the six stacks that had a value in both codes.", "errors_from_the_lines_bend_and_any_leak_alone": {"permittivity": 0.003, "inverse_capacitance_m2_per_F": 0.02}, "electronic_permittivity": 4.46, "inverse_interface_capacitance_m2_per_F": 1.8, "added_oxide_thickness_A": 0.6}, "bulk_crystal": {"method": "The dielectric response of the film's bulk crystal in r²SCAN+rVV10, along the film's normal, at 0 K and in a fixed cell", "program": "our DFT code", "known_error": "Against measurements, the electronic value was 5% too high on average (41 crystals). The static one was a median of 5% off (43), but up to 60% too high where a mode is soft, and over three times too high in rutile.", "pressure_at_this_lattice_GPa": 0.5, "static_permittivity": 29.5, "electronic_permittivity": 4.48}, "structure": {"about": "As relaxed above. The first 80 atoms are the film's.", "cell_in_the_plane_A": [[0.0, 5.338], [-7.55, 0.0]], "symbols": "O La Al O O O La Al O O O La Al O O O La Al O O O La Al O O O La Al O O O La Al O O O La Al O O O La Al O O O La Al O O O La Al O O O La Al O O O La Al O O O La Al O O O La Al O O O La Al O O O Ir O O Ir O O Ir O O Ir O O Ir O O Ir O O Ir O O Ir O O Ir O O Ir O O Ir O O Ir O O Ir O O Ir O O Ir O O Ir O O Ir O O Ir O", "positions_A": "-1.86 1.67 41.07; -3.76 2.66 40.16; -1.90 0.19 40.00; -3.76 5.20 40.25; -1.89 3.96 38.91; -1.98 1.24 38.53; -3.76 5.32 37.36; -1.86 2.71 37.40; -3.75 2.79 37.28; -1.82 1.47 35.93; -1.73 4.13 36.16; -3.76 2.68 34.70; -1.87 5.37 34.71; -3.75 5.30 34.85; -1.93 3.95 33.45; -2.00 1.28 33.29; -3.76 0.00 32.03; -1.87 2.68 32.03; -3.76 2.74 31.89; -1.80 1.42 30.61; -1.73 4.09 30.76; -3.76 2.68 29.35; -1.87 0.01 29.35; -3.76 -0.03 29.50; -1.96 3.94 28.09; -2.00 1.27 27.93; -3.76 0.00 26.68; -1.87 2.68 26.67; -3.76 2.70 26.52; -1.78 1.41 25.23; -1.74 4.08 25.41; -3.74 2.68 24.02; -1.89 5.33 23.97; -3.76 5.33 24.19; -2.07 3.90 22.73; -2.07 1.28 22.45; -3.77 5.34 21.36; -1.80 2.69 21.13; -3.76 2.74 20.66; -1.61 4.25 20.18; -5.65 1.68 41.09; -7.53 2.66 40.15; -5.61 0.20 40.01; -7.52 5.28 40.09; -5.61 3.99 38.88; -5.52 1.27 38.56; 0.03 5.36 37.40; -5.64 2.70 37.40; -7.53 2.65 37.53; -5.69 1.42 35.99; -5.77 4.08 36.10; 0.02 2.70 34.72; -5.64 5.38 34.71; 0.02 5.41 34.58; -5.59 4.03 33.37; -5.50 1.36 33.36; 0.02 0.02 32.03; -5.65 2.68 32.03; 0.02 2.63 32.18; -5.72 1.31 30.72; -5.78 3.98 30.66; 0.02 2.68 29.35; -5.65 0.02 29.35; 0.02 0.04 29.20; -5.56 4.07 27.95; -5.51 1.40 28.07; 0.02 0.00 26.67; -5.65 2.67 26.67; 0.01 2.65 26.83; -5.75 1.26 25.41; -5.77 3.93 25.25; 0.00 2.67 24.00; -5.63 0.01 24.00; 0.01 0.02 23.83; -5.47 4.06 22.51; -5.42 1.43 22.75; -7.52 5.27 21.37; -5.70 2.58 21.27; 0.01 2.68 21.66; -5.90 1.04 20.24; -0.94 4.04 6.00; -1.89 2.71 7.03; -0.09 2.83 7.89; -2.57 3.68 8.54; -1.87 0.01 9.35; -1.13 1.63 10.22; -1.12 4.30 10.83; -1.87 2.68 11.69; -0.09 2.84 12.54; -2.61 3.73 13.15; -1.87 0.01 14.00; -1.12 1.63 14.84; -1.11 4.32 15.47; -1.86 2.68 16.29; -0.12 2.83 17.19; -2.61 3.72 17.72; -1.89 -0.01 18.56; -1.17 1.56 19.65; -3.46 2.26 6.00; -4.41 0.93 7.03; -2.60 1.05 7.89; -5.09 1.90 8.54; -4.39 3.57 9.35; -3.64 5.19 10.21; -3.64 2.52 10.83; -4.39 0.90 11.68; -2.61 1.06 12.54; -5.13 1.96 13.15; -4.39 3.58 14.00; -3.64 5.20 14.85; -3.64 2.51 15.45; -4.38 0.90 16.33; -2.56 1.06 17.10; -5.12 1.93 17.83; -4.36 3.55 18.65; -3.74 0.00 19.13; -5.97 0.48 6.00; -6.92 4.49 7.03; -5.12 4.61 7.89; -0.06 0.12 8.54; -6.90 1.79 9.35; -6.16 3.41 10.21; -6.16 0.74 10.83; -6.90 4.46 11.68; -5.13 4.63 12.54; -0.09 0.17 13.14; -6.89 1.79 14.00; -6.17 3.41 14.86; -6.16 0.74 15.49; -6.90 4.46 16.35; -5.09 4.55 17.13; -0.05 0.15 17.85; -6.87 1.81 18.68; -6.11 3.48 19.64"}, "notes_on_the_results": {"warnings": ["In the film's middle, bonds have changed by 0.07 Å rms and the spacing by +0.4%. So it is no longer quite the named crystal.", "At the interface, 1 O of the film's atoms lost at least half of their bonds within it."]}, "run_times": ["structure search with the learned potential PET-MAD and D3 (134 atoms): 264 s on 16 vCPUs (Intel Xeon).", "r²SCAN+rVV10 relaxation of the stack in our DFT code (134 atoms): 655 s on 16 vCPUs (AMD EPYC).", "r²SCAN+rVV10 gating of the stack with frozen ions in our DFT code (134 atoms): 858 s on 16 vCPUs (AMD EPYC).", "r²SCAN+rVV10 gating of the stack with relaxed ions in our DFT code (134 atoms): 3,051 s on 32 vCPUs (AMD EPYC).", "r²SCAN+rVV10 dielectric response of the bulk crystal in our DFT code (5 atoms): 20 s on 16 vCPUs (AMD EPYC)."]}